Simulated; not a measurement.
{"material": "amorphous SiO₂/largely crystalline HfO₂ with an oxide layer of 75% Ti and 25% In", "family": "dipole layers between amorphous silica and largely crystalline hafnia", "design": {"dopant": "In", "codopant": "Ti", "share": 75}, "added_cations_1e14_per_cm2": {"In": 1.81, "Ti": 5.44}, "method": "Learned potentials made this structure. NEP89 quenched the two films, and PET-MAD relaxed them, and then, with every mass set to 25 u, melted the middle of the stack at 5000 K, held it at 3200 K for 4.5 ps, cooled it to 1400 K in 9 ps and then to 100 K, and relaxed it. r²SCAN at 500 eV (PAW, Γ point, dipole correction) then relaxed it for up to 12 steps, towards 0.12 eV/Å. Atoms tagged 0 stayed where the potentials put them, and those tagged 2 moved as one body. The undoped stacks' and crystalline oxides' values were calculated beforehand in the DFT code, with the same PAW files. A threshold shift is the vacuum step of a blank, which is the same stack with a layer of HfO₂, less this stack's.", "check_against_measurements": "This method missed its check: for six elements, differences between mean shifts were 0.32 V off, where 0.25 was allowed and predicting no change gives 0.44. That supports a large change's direction, and not its size. The other quantities are unchecked. No measured shift was compared for In. Measured with Ti alone, in other stacks: about +0.25 V for 1 nm of its oxide (Maeng et al., Applied Physics Letters 96, 082905, 2010).", "limits": "There is no silicon channel, gate metal or fixed charge, and the layer was put at the interface by hand. The potentials have no explicit long-range electrostatics. PET-MAD's energies favour large dipoles more than r²SCAN's do, so it probably exaggerates differences between layers. The slab's free faces can set its gap. The melt's height is fixed by an assumed volume for each oxide, which the added thickness mostly repeats.", "note": "This is one small glass. Its step scatters from glass to glass by 0.6 to 1.2 V, depending on the layer, so only the mean of many is a prediction. A state's shares are as the DFT code divides it among the atoms, and another division would give other shares.", "zero_of_the_shifts": "The blank only adds HfO₂ to HfO₂, which should shift nothing, yet its vacuum step lies 0.26 ± 0.05 V from that of the stack with no layer, for an unknown cause. So the zero of these shifts is unsure by about that much, and those from the blank were mostly more negative than the measured ones. This layer's mean shift is negative from the blank and positive from the stack with no layer, so the calculation doesn't show which way it moves a threshold.", "threshold_shift_of_all_cells_V": {"mean": -0.133, "standard_error": 0.06, "cells": 127, "mean_from_the_stack_with_no_layer": 0.128}, "r2SCAN": {"vacuum_step_hafnia_less_silica_eV": -1.968, "slab_gap_eV": 3.351, "highest_filled_state_shares": {"O": 0.95, "Si": 0.01, "Hf": 0.03, "In": 0.0, "Ti": 0.01}, "lowest_empty_state_shares": {"O": 0.28, "Si": 0.01, "Hf": 0.06, "In": 0.17, "Ti": 0.48}, "threshold_shift_V": 0.54, "largest_force_left_eV_per_angstrom": 0.107, "dopants": {"In": {"effective_coordination_number": 5.56, "oxygen_bond_angstrom": 2.154, "share_of_its_oxygens_on_Si": 0.2, "share_of_its_oxygens_on_Hf": 0.7}, "Ti": {"effective_coordination_number": 4.16, "oxygen_bond_angstrom": 1.851, "share_of_its_oxygens_on_Si": 0.4, "share_of_its_oxygens_on_Hf": 0.48}}, "Si_O_Si_bridges": 40, "oxygens_on_one_Si": 16, "O_O_bonds": 0}, "structure_from_the_learned_potentials": {"cell_angstrom": [10.5, 10.5, 29.0], "elements": "O Si Si Si O O O Si O O O Si Si O Si O Si Si Si O Si O O Si O O O Si Si O O O O O Si O O Si O O Si O O O O Si O O Si O O O O Si O Si O O O Si Si O O Si O O O O O O O O O O O O O O O Hf O O O Hf O O O Hf O O Hf O Hf O O O O Hf O O O Hf O O Hf O O Hf Hf Hf O O O Hf O Hf O O O O O Hf Hf Hf Hf O O O Hf Hf O O Hf O O O Hf Hf Hf O Hf O O O O O In O O O O Ti Ti O Ti O O Ti Ti O O Ti O O O In O", "tags": "00111100000110111001000110100110001110100111110011010100111110001101111012212111111212121221211121122221122121122121221212122111122212221121222111111111111111111111111", "positions_angstrom": [[3.377, 3.662, 6.03], [4.443, 4.417, 7.014], [7.288, 6.682, 9.136], [0.872, 3.236, 14.002], [8.409, 7.816, 9.428], [2.558, 0.204, 10.815], [4.053, 10.207, 8.479], [3.452, 9.07, 7.476], [10.32, 10.194, 5.844], [0.429, 7.787, 7.127], [9.6, 4.135, 7.341], [2.204, 10.3, 12.37], [3.956, 0.298, 9.998], [0.727, 4.237, 5.386], [7.27, 2.368, 12.655], [4.386, 1.83, 9.856], [1.76, 7.389, 11.467], [1.226, 7.245, 8.475], [0.24, 4.218, 8.46], [0.673, 6.636, 12.438], [5.361, 7.169, 6.958], [0.87, 9.965, 8.298], [9.397, 2.346, 5.353], [8.695, 8.992, 10.507], [0.488, 1.447, 10.183], [4.699, 8.564, 6.572], [6.57, 4.125, 17.795], [9.644, 3.925, 5.754], [10.428, 0.563, 8.974], [0.756, 0.261, 12.936], [9.185, 10.262, 9.65], [4.219, 6.012, 6.891], [7.773, 5.666, 7.986], [6.551, 6.678, 5.966], [0.819, 2.894, 10.818], [4.644, 4.102, 11.177], [10.295, 3.841, 9.959], [0.819, 9.331, 6.798], [6.851, 1.387, 11.405], [2.749, 7.837, 8.313], [1.814, 3.294, 6.233], [7.341, 9.264, 11.333], [3.356, 0.468, 13.338], [0.619, 3.021, 12.408], [7.674, 3.904, 12.292], [6.555, 2.964, 16.603], [6.019, 4.172, 6.621], [0.948, 5.666, 8.571], [6.314, 10.394, 11.786], [4.996, 10.028, 10.953], [9.992, 1.498, 7.72], [3.095, 6.504, 11.292], [1.41, 1.772, 5.822], [3.864, 3.339, 9.994], [2.364, 9.515, 6.347], [7.235, 5.285, 6.476], [6.003, 6.02, 12.738], [2.313, 3.353, 10.458], [1.002, 7.704, 10.04], [9.813, 7.415, 12.846], [7.38, 5.507, 12.076], [4.112, 3.984, 8.538], [5.928, 7.349, 8.486], [10.37, 1.303, 6.139], [7.19, 5.812, 10.487], [2.392, 3.012, 14.487], [1.483, 3.366, 7.831], [9.67, 8.598, 11.734], [2.215, 8.692, 12.323], [8.56, 6.401, 12.762], [5.87, 2.412, 13.513], [8.346, 4.826, 5.36], [3.237, 6.692, 18.166], [3.276, 5.317, 21.83], [10.275, 0.066, 21.827], [8.646, 9.214, 19.349], [6.775, 7.845, 21.64], [5.038, 3.983, 19.844], [1.489, 3.865, 19.705], [3.26, 8.132, 19.582], [6.688, 9.469, 17.761], [1.474, 1.388, 19.903], [6.789, 6.622, 18.184], [10.276, 3.843, 23.215], [10.186, 6.22, 18.353], [8.524, 2.55, 23.587], [3.388, 4.068, 17.95], [1.525, 1.18, 22.109], [0.004, 2.205, 14.99], [5.025, 7.802, 23.595], [3.276, 3.842, 23.212], [8.407, 1.443, 19.84], [5.027, 1.179, 22.11], [6.03, 10.293, 13.424], [1.547, 6.7, 19.998], [7.942, 2.963, 15.803], [3.274, 2.591, 21.626], [8.364, 0.208, 18.035], [5.076, 1.467, 19.876], [1.529, 4.99, 23.646], [3.275, 0.064, 21.824], [8.525, 6.435, 22.127], [1.525, 2.549, 23.58], [3.113, 1.286, 17.977], [1.527, 5.279, 18.242], [8.526, 10.246, 23.643], [10.276, 5.319, 21.834], [6.759, 8.144, 19.506], [10.274, 9.099, 23.222], [9.864, 0.493, 14.325], [0.931, 10.255, 15.778], [5.026, 2.548, 23.581], [10.268, 2.595, 21.628], [3.44, 4.354, 15.62], [5.026, 4.989, 23.645], [10.325, 7.89, 19.503], [10.266, 7.846, 21.641], [8.523, 7.803, 23.602], [1.523, 9.259, 19.659], [6.774, 2.593, 21.627], [5.019, 6.734, 20.011], [8.525, 1.183, 22.112], [6.71, 2.837, 19.573], [5.028, 6.431, 22.123], [6.777, 3.842, 23.215], [8.486, 6.776, 20.013], [0.01, 4.542, 14.496], [0.265, 8.636, 17.571], [1.521, 10.49, 18.045], [3.276, 9.098, 23.219], [6.778, 5.318, 21.832], [1.527, 10.245, 23.64], [10.312, 2.643, 19.406], [5.024, 10.245, 23.641], [1.523, 7.803, 23.594], [8.527, 4.991, 23.647], [4.985, 5.45, 18.39], [3.263, 2.7, 19.485], [6.776, 9.097, 23.221], [6.766, 1.683, 17.731], [1.526, 6.432, 22.124], [6.776, 0.065, 21.827], [3.273, 7.843, 21.638], [8.684, 5.378, 16.569], [5.151, 0.431, 15.841], [2.229, 7.822, 15.365], [6.666, 9.493, 15.421], [4.991, 9.215, 19.677], [8.532, 3.994, 19.458], [4.656, 5.862, 16.375], [9.924, 8.24, 14.288], [4.305, 5.526, 12.272], [9.576, 3.94, 15.968], [8.517, 10.282, 15.9], [0.631, 8.504, 15.744], [8.444, 1.483, 13.367], [5.108, 3.018, 15.905], [4.769, 1.165, 14.24], [3.742, 7.576, 16.338], [10.234, 1.02, 18.016], [0.03, 3.673, 17.597], [8.391, 5.544, 18.379], [3.61, 5.256, 13.851], [1.851, 5.301, 16.306], [3.268, 9.144, 17.62], [4.886, 0.134, 18.02], [5.109, 8.247, 15.505]]}, "structure_after_r2SCAN": {"cell_angstrom": [10.5, 10.5, 29.0], "elements": "O Si Si Si O O O Si O O O Si Si O Si O Si Si Si O Si O O Si O O O Si Si O O O O O Si O O Si O O Si O O O O Si O O Si O O O O Si O Si O O O Si Si O O Si O O O O O O O O O O O O O O O Hf O O O Hf O O O Hf O O Hf O Hf O O O O Hf O O O Hf O O Hf O O Hf Hf Hf O O O Hf O Hf O O O O O Hf Hf Hf Hf O O O Hf Hf O O Hf O O O Hf Hf Hf O Hf O O O O O In O O O O Ti Ti O Ti O O Ti Ti O O Ti O O O In O", "tags": "00111100000110111001000110100110001110100111110011010100111110001101111012212111111212121221211121122221122121122121221212122111122212221121222111111111111111111111111", "positions_angstrom": [[3.377, 3.662, 6.03], [4.443, 4.417, 7.014], [7.28, 6.683, 9.117], [0.677, 3.141, 13.92], [8.431, 7.794, 9.378], [2.489, 0.114, 10.757], [4.053, 10.207, 8.479], [3.452, 9.07, 7.476], [10.32, 10.194, 5.844], [0.429, 7.787, 7.127], [9.6, 4.135, 7.341], [2.146, 10.258, 12.314], [3.896, 0.273, 9.984], [0.727, 4.237, 5.386], [7.214, 2.303, 12.496], [4.287, 1.816, 9.891], [1.773, 7.371, 11.433], [1.226, 7.245, 8.475], [0.24, 4.218, 8.46], [0.676, 6.584, 12.371], [5.361, 7.169, 6.958], [0.87, 9.965, 8.298], [9.397, 2.346, 5.353], [8.679, 8.972, 10.454], [0.516, 1.46, 10.145], [4.699, 8.564, 6.572], [6.323, 3.983, 17.576], [9.644, 3.925, 5.754], [10.428, 0.563, 8.974], [0.687, 0.199, 12.855], [9.186, 10.267, 9.657], [4.219, 6.012, 6.891], [7.773, 5.666, 7.986], [6.551, 6.678, 5.966], [0.788, 2.906, 10.777], [4.657, 4.092, 11.142], [10.255, 3.846, 9.941], [0.819, 9.331, 6.798], [6.797, 1.322, 11.251], [2.749, 7.837, 8.313], [1.814, 3.294, 6.233], [7.303, 9.21, 11.254], [3.283, 0.487, 13.25], [0.475, 2.954, 12.338], [7.648, 3.829, 12.149], [6.34, 2.821, 16.399], [6.019, 4.172, 6.621], [0.948, 5.666, 8.571], [6.272, 10.343, 11.691], [4.929, 9.972, 10.915], [9.992, 1.498, 7.72], [3.125, 6.525, 11.213], [1.41, 1.772, 5.822], [3.826, 3.343, 9.985], [2.364, 9.515, 6.347], [7.235, 5.285, 6.476], [6.0, 5.918, 12.778], [2.283, 3.409, 10.483], [0.995, 7.719, 10.031], [9.783, 7.315, 12.736], [7.335, 5.431, 12.015], [4.112, 3.984, 8.538], [5.928, 7.349, 8.486], [10.37, 1.303, 6.139], [7.1, 5.833, 10.465], [2.186, 2.919, 14.4], [1.483, 3.366, 7.831], [9.63, 8.544, 11.687], [2.205, 8.65, 12.333], [8.568, 6.274, 12.656], [5.822, 2.368, 13.353], [8.346, 4.826, 5.36], [3.046, 6.577, 17.956], [3.048, 5.195, 21.605], [10.047, -0.056, 21.602], [8.461, 9.078, 19.133], [6.547, 7.722, 21.415], [4.812, 3.854, 19.644], [1.265, 3.743, 19.483], [3.049, 8.018, 19.363], [6.509, 9.332, 17.567], [1.259, 1.272, 19.692], [6.572, 6.487, 17.985], [10.048, 3.721, 22.991], [9.96, 6.091, 18.148], [8.296, 2.427, 23.362], [3.166, 3.946, 17.735], [1.298, 1.058, 21.885], [-0.177, 2.098, 14.895], [4.797, 7.68, 23.37], [3.048, 3.719, 22.988], [8.182, 1.311, 19.634], [4.8, 1.056, 21.885], [5.981, 10.264, 13.32], [1.338, 6.574, 19.768], [7.719, 2.825, 15.591], [3.046, 2.468, 21.401], [8.163, 0.086, 17.841], [4.851, 1.333, 19.655], [1.302, 4.867, 23.422], [3.048, -0.059, 21.599], [8.298, 6.313, 21.902], [1.297, 2.427, 23.355], [2.898, 1.168, 17.766], [1.312, 5.177, 18.03], [8.298, 10.124, 23.419], [10.049, 5.197, 21.609], [6.56, 8.015, 19.29], [10.047, 8.976, 22.997], [9.738, 0.38, 14.186], [0.788, 10.146, 15.646], [4.798, 2.426, 23.357], [10.04, 2.472, 21.404], [3.241, 4.252, 15.456], [4.798, 4.866, 23.42], [10.117, 7.766, 19.286], [10.039, 7.724, 21.416], [8.295, 7.681, 23.377], [1.317, 9.144, 19.453], [6.546, 2.47, 21.402], [4.801, 6.612, 19.803], [8.297, 1.06, 21.887], [6.481, 2.706, 19.357], [4.8, 6.308, 21.898], [6.549, 3.719, 22.99], [8.263, 6.646, 19.8], [-0.2, 4.448, 14.373], [0.14, 8.455, 17.375], [1.317, 10.373, 17.822], [3.048, 8.975, 22.994], [6.55, 5.195, 21.607], [1.299, 10.122, 23.416], [10.095, 2.519, 19.193], [4.797, 10.122, 23.416], [1.295, 7.68, 23.369], [8.3, 4.868, 23.423], [4.77, 5.325, 18.198], [3.033, 2.576, 19.266], [6.548, 8.974, 22.996], [6.569, 1.56, 17.531], [1.298, 6.31, 21.899], [6.549, -0.058, 21.602], [3.046, 7.72, 21.413], [8.419, 5.269, 16.36], [5.041, 0.309, 15.7], [2.127, 7.716, 15.097], [6.517, 9.365, 15.242], [4.785, 9.085, 19.455], [8.294, 3.861, 19.245], [4.489, 5.735, 16.192], [9.806, 8.131, 14.186], [4.295, 5.515, 12.214], [9.323, 3.83, 15.789], [8.369, 10.168, 15.73], [0.548, 8.37, 15.568], [8.384, 1.403, 13.191], [4.895, 2.842, 15.677], [4.712, 1.158, 14.139], [3.591, 7.456, 16.127], [10.027, 0.897, 17.82], [-0.215, 3.572, 17.399], [8.172, 5.414, 18.173], [3.468, 5.162, 13.708], [1.662, 5.256, 16.108], [3.07, 9.022, 17.396], [4.682, 0.003, 17.808], [4.964, 8.112, 15.297]]}, "run_times": ["melt and quench of 2 cells with the learned potential PET-MAD, 64 runs (167 atoms): 2,274 to 6,223 s each on 4 vCPUs (AMD EPYC, Intel Xeon).", "r²SCAN relaxation, 128 runs (167 atoms): 106 to 886 s each on 16 vCPUs (AMD EPYC, Intel Xeon).", "HSE06 single point, 4 runs (167 atoms): 436 to 831 s each on 16 vCPUs (AMD EPYC, Intel Xeon)."]}